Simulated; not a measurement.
{"formula": "Ag2BeCl4", "space_group": "I-42m", "property": "refractive index and optical absorption", "method": {"name": "r²SCAN+rVV10 by independent particles, moved to HSE06's gap, without excitons, local fields, phonons or spin–orbit coupling", "program": "dft", "known_error": "In our tests on 54 crystals with direct gaps over 1.2 eV, it missed the refractive index measured below the gap by 3% on average, while Abbe numbers were about a quarter too high, and absorption near the edge was often only half the measured."}, "notes": ["The onsets share the error of HSE06's gap. In our tests on 80 compounds of Cu or Ag, HSE06 missed the measured gap by 0.35 eV on average, and was usually too narrow.", "The remaining notes are on the crystal's structure and ground state.", "r²SCAN+rVV10 puts Cu's and Ag's filled d levels too high, so such a compound's gap is typically 1 to 2 eV too narrow, and can close."], "caution": "The crystal's structure or ground state is in some doubt; see the notes after the results.", "structure": {"cell": {"a": 6.652, "c": 6.597}, "sites": [["Ag", "4c", 0, 0.5, 0], ["Be", "2a", 0, 0, 0], ["Cl", "8i", 0.1784, 0.1784, 0.1735]], "relaxed_in": "r²SCAN+rVV10", "starting_structure": "a calculated one from the Alexandria database"}, "values": {"refractive_index_at_long_wavelengths": 1.89, "electronic_permittivity": 3.58, "refractive_index_at_589_nm": 1.93, "refractive_index_at_589_nm_by_polarisation": {"across c": 1.95, "along c": 1.89}, "birefringence_at_long_wavelengths": 0.049, "birefringence_at_589_nm": 0.055, "abbe_number": 36, "onset_of_direct_absorption_at_1_per_μm_eV": 4.65, "onset_above_band_gap_eV": 0.93, "onset_of_direct_absorption_at_10_per_μm_eV": 5.36, "direct_absorption_at_589_nm_per_μm": 0, "efficiency_of_an_ideal_solar_cell_0.5_μm_thick_by_direct_absorption_percent": 0.0}, "ground_state": {"method": "r²SCAN+rVV10", "program": "dft", "energy_above_hull_meV_per_atom": 37, "magnetic_order": "none"}, "notes_on_the_results": {"notes": ["Every transition is moved up by 1.10 eV, which makes the least direct gap 4.46 eV, as in HSE06. The band gap in HSE06 is 3.72 eV, and without phonons nothing is absorbed between the two.", "The transition across r²SCAN+rVV10's least direct gap, at Γ, is forbidden or nearly so: its Kane energy 2|p|²/m is under 0.01 eV. The first transition at that point whose mean Kane energy is 1 eV or more lies 0.39 eV higher.", "Some polarisation reaches 1 per μm at 4.59 eV, and at 4.83 eV all of them do, a spread of 0.23 eV. By axis, it is first reached at 4.83 eV across c and 4.59 eV along c.", "Up to 11 eV, the mean ε₂, smoothed by 0.1 eV, has a peak of 4.7 at 9.8 eV.", "The remaining notes are on the crystal's structure and ground state.", "The crystal's relaxation moved far from the starting structure.", "The crystal's strongest bonds, judged by their lengths, formed layers before its relaxation, and now form a three-dimensional network."]}, "run_times": {"this_property": ["HSE06 single point (7 atoms, 4×4×4 k-mesh): 18 s on 16 vCPUs (Intel Xeon).", "r²SCAN+rVV10 single point with independent-particle optics (7 atoms, 5×5×5 k-mesh, 63 bands, k·p interpolation between the k-points): 29 s on 4 vCPUs (Intel Xeon).", "r²SCAN+rVV10 single point with independent-particle optics (7 atoms, 5×5×5 k-mesh, 1 k-point for the optics, 14 empty bands): 15 s on 4 vCPUs (Intel Xeon).", "Together these used 7.7 vCPU-minutes."]}}